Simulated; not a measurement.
{"formula": "Ti2Ir3Al", "space_group": "Cmmm", "property": "relaxed structure and formation energy", "method": {"name": "r²SCAN", "program": "our DFT code", "known_error": "On alloys and other crystals with few anions or none in our tests, it missed measured formation enthalpies by 0.05 eV per atom and volumes by 1.5% on average. Its competing phases and elements may have used any of our builds. Put on one zero, their energies agreed within 0.13 meV per atom in nine of ten, but about one magnetic run in fifty ended in another state."}, "notes": ["A learned potential took the relaxation's first steps, and DFT finished it. No distortion of lower symmetry was looked for, except any that an order of spins or orbitals brings, so the crystal may be unstable against one.", "The values with spin–orbit coupling rest on a further run, with no atom moved. All the others leave it out. In our tests on six compounds, our DFT code and VASP differed by 0.01 eV per atom on average in the coupling's effect on the formation energy.", "The hull is built from a list of measured and predicted phases of these elements, in the same method. Most of those were relaxed by a learned potential and then loosely by DFT, which in a few left the potential's cell as it was.", "In our tests the cohesive energies of 22 transition metals missed by 0.4 eV per atom on average, and a compound carries its elements' errors in proportion.", "The states at the Fermi level are averaged over about 0.1 eV.", "A label such as Ti1 counts that element's sites, in the structure's order.", "The formation energy is relative to ω-Ti (lower in r²SCAN than its usual form), fcc Ir and fcc Al.", "Our list of phases has no other structure of this formula, so none was compared."], "structure": {"cell": {"a": 4.441, "b": 13.402, "c": 5.849}, "sites": [["Ti", "2a", 0, 0, 0], ["Ti", "2d", 0, 0, 0.5], ["Ti", "4i", 0, 0.3354, 0], ["Ir", "4l", 0, 0.5, 0.2492], ["Ir", "8n", 0, 0.1724, 0.2525], ["Al", "4j", 0, 0.3362, 0.5]], "relaxed_in": "r²SCAN", "before_relaxation": {"source": "a calculated one from the Alexandria database", "space_group": "Cmmm", "cell": {"a": 4.468, "b": 13.489, "c": 5.877}, "sites": [["Ti", "2a", 0, 0, 0], ["Ti", "2d", 0, 0, 0.5], ["Ti", "4i", 0, 0.3351, 0], ["Ir", "4l", 0, 0.5, 0.2489], ["Ir", "8n", 0, 0.1721, 0.2524], ["Al", "4j", 0, 0.3364, 0.5]]}}, "values": {"formation_energy_eV_per_atom": -0.938, "energy_above_hull_meV_per_atom": 100, "cohesive_energy_eV_per_atom": 6.66, "band_gap_eV": 0.0, "states_at_fermi_level_per_eV_per_atom": 0.86, "unenhanced_sommerfeld_coefficient_mJ_per_K2_per_mol_of_atoms": 2.03, "density_g_per_cm3": 13.34, "volume_Å3_per_atom": 14.51, "magnetic_order": "none", "formation_energy_with_spin_orbit_eV_per_atom": -0.924, "band_gap_with_spin_orbit_eV": 0.0, "states_at_fermi_level_with_spin_orbit_per_eV_per_atom": 0.82, "dimensions_of_bonding": 3, "is_polar": false, "nearest_neighbours_Å": {"Ir–Al": 2.63, "Ti–Ir": 2.64}, "neighbours": {"Ti1": "8 Ir (4 at 2.66 and 4 at 2.74 Å) and 6 Ti (2 at 2.92 and 4 at 3.13 Å)", "Ti2": "8 Ir (4 at 2.66 and 4 at 2.73 Å), 2 Ti at 2.92 Å and 4 Al at 3.12 Å", "Ti3": "8 Ir (4 at 2.64 and 4 at 2.67 Å), 2 Al at 2.92 Å and 4 Ti (2 at 3.13 and 2 at 3.19 Å)", "Ir1": "2 Al at 2.64 Å, 6 Ti (2 at 2.64 and 4 at 2.66 Å) and 2 Ir at 2.91 and 2.93 Å", "Ir2": "3 Al (1 at 2.63 and 2 at 2.65 Å), 5 Ti at 2.64 to 2.74 Å and 4 Ir (1 at 2.90, 1 at 2.95 and 2 at 3.04 Å)", "Al": "8 Ir (2 at 2.63, 2 at 2.64 and 4 at 2.65 Å) and 4 Ti (2 at 2.92 and 2 at 3.12 Å)"}, "shortest_distances_of_other_pairs_Å": {"Al–Al": 3.21}, "lowest_mixture_of_other_formulas": [{"formula": "Ti5Ir6Al", "space_group": "Immm", "share_of_atoms": 0.5, "formation_energy_eV_per_atom": -0.998, "structure_is_from": "Alexandria"}, {"formula": "Ir2TiAl", "space_group": "I4/mmm", "share_of_atoms": 0.5, "formation_energy_eV_per_atom": -1.078, "structure_is_from": "OQMD"}], "energy_above_that_mixture_meV_per_atom": 100}, "notes_on_the_results": {"notes": ["No lower state came from starting with parallel or opposed spins. The first, coarse run had moments, which died in the relaxation."]}, "run_times": {"relaxation_and_ground_state": ["The learned potential PET-MAD, first guess at the structure, which DFT may not use (12 atoms): 11 s on 4 vCPUs (AMD EPYC).", "Our DFT code, r²SCAN single point, 15 runs (12 atoms): from 13 s (192 k-points, light settings) to 68 s (200 k-points, spin-polarised, light settings) on 4 vCPUs (Intel Xeon), summing to 9.5 min.", "Our DFT code, r²SCAN single point, 6 runs: from 12 s (24 atoms, 100 k-points, spin-polarised, light settings) to 51 s (24 atoms, 96 k-points, spin-polarised, light settings) on 16 vCPUs, summing to 2.8 min.", "Our DFT code, r²SCAN relaxation, 2 runs (12 atoms, 216 k-points, spin-polarised, 6 steps): 22 to 38 s each on 16 vCPUs.", "Our DFT code, r²SCAN single point with band energies (12 atoms, 270 k-points, bands at 238 k-points): 15 s on 16 vCPUs (Intel Xeon).", "Our DFT code, r²SCAN single point with density of states (12 atoms, 135 k-points, 1,080-point k-mesh for the density of states): 7 s on 16 vCPUs (AMD EPYC).", "Our DFT code, r²SCAN+SOC single point with density of states (12 atoms, 135 k-points, 1,080-point k-mesh for the density of states): 52 s on 16 vCPUs (Intel Xeon).", "Together these used 2.0 vCPU-hours."]}}